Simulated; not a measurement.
{"formula": "GdPt2", "space_group": "Fd-3m", "property": "an error bar on a formation energy", "method": {"name": "BEEF-vdW's ensemble, starting from the crystal as relaxed in r²SCAN", "program": "VASP 6.6.1", "settings": {"compare": "elements"}, "run_in": "BEEF-vdW", "as_run": ["Energies in BEEF-vdW, by VASP. Each spread is one standard deviation over its ensemble of functionals, with the structures and densities held.", "The crystal was relaxed again in BEEF-vdW, from its ground state's magnetic order, and its volume grew by 4.1%."], "by_quantity": ["formation energy: BEEF-vdW, with its ensemble's spread"], "in_general": "The crystal, its elements and competing phases are relaxed in BEEF-vdW, a trained functional with an ensemble of variants (Wellendorff et al., 2012). Of our 124 nonmagnetic compounds, 65% had a measured enthalpy within one spread. BEEF-vdW's formation enthalpies were 0.18 eV per atom too shallow for insulators, 0.12 for carbides, nitrides and borides, and about right for intermetallics. The spread misses errors that all variants share, as in NiO. VASP gives the energies, their parts, forces and stresses, and ASE makes the ensemble's members from the parts. Our own scripts step the structures to their minima, take differences between phases, and work out the members' spread and shares."}, "notes": ["Energies in BEEF-vdW, by VASP. Each spread is one standard deviation over its ensemble of functionals, with the structures and densities held.", "It wasn't set against any competing phase.", "All the ensemble's functionals are GGAs, so its spread leaves out what a U or exact exchange would do to d or f electrons with moments. Our 124 test compounds had no moments."], "structure": {"origin_choice": 2, "cell": {"a": 7.676}, "sites": [["Gd", "8a", 0.125, 0.125, 0.125], ["Pt", "16d", 0.5, 0.5, 0.5]], "relaxed_in": "r²SCAN", "starting_structure": "a measured one from the Crystallography Open Database"}, "values": {"formation_energy_in_BEEF-vdW_in_eV_per_atom": -1.067, "spread_of_the_formation_energy_over_BEEF-vdW's_ensemble_in_eV_per_atom": 0.088}, "notes_on_the_results": {"notes": ["The crystal was relaxed again in BEEF-vdW, from its ground state's magnetic order, and its volume grew by 4.1%.", "Formation energy: −1.067 eV per atom, with a spread of 0.088, from hcp Gd (space group P6_3/mmc, antiferromagnetic in BEEF-vdW, unlike the real metal) and fcc Pt (space group Fm-3m, ferromagnetic in BEEF-vdW, unlike the real metal)."], "on_the_method": {"uncertainty_of_the_calculation": {"formation energy": "0.09 eV per atom"}}}, "run_times": {"this_calculation": ["VASP, BEEF-vdW single point, 2 runs (6 atoms, spin-polarised): 62 s (4×4×4 k-mesh, light settings) and 2.6 min (7×7×7 k-mesh) on 16 vCPUs (AMD EPYC).", "The learned potential PET-OMat, finite-difference Hessian to precondition DFT's relaxation (6 atoms): 7 s on 4 vCPUs (AMD EPYC).", "VASP, BEEF-vdW relaxation (6 atoms, 6×6×6 k-mesh, spin-polarised, 4 steps): 8.2 min on 16 vCPUs (AMD EPYC).", "VASP, BEEF-vdW single point with its error ensemble, 3 runs (spin-polarised): from 28 s (1 atom, 19×19×19 k-mesh) to 2.9 min (2 atoms, 2,025 k-points) on 16 vCPUs, summing to 5.1 min.", "Together these used 4.5 vCPU-hours."]}}